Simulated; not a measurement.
{"material": "ZrO2 with Sc on 12.5% of the cation sites and compensating vacancies on 3.12% of the O sites, as a (111) film at -2% biaxial strain", "series": ["ZrO2 with 2n Sc on cation sites and n anion vacancies, in a cell of 32 formula units, as a (111) film at -2% strain: the number n changes", "Fluorite oxides with 4 Sc on cation sites and 2 anion vacancies, in a cell of 32 formula units, as a (111) film at -2% strain: the host changes", "ZrO2 with 4 X on cation sites and 2 anion vacancies, in a cell of 32 formula units, as a (111) film at -2% strain: the element X changes", "ZrO2 with 4 Sc on cation sites and 2 anion vacancies, in a cell of 32 formula units, as a (111) film: the strain changes"], "method": "Plane-wave PAW DFT in our DFT code, with static nuclei, in a neutral periodic cell of 32 formula units, Zr28Sc4O62. Structures were searched with the learned potential PET-MAD, which also proposed the steps, and relaxed on r²SCAN+rVV10's forces at the k-point (¼, ¼, ¼). Values in r²SCAN, PBEsol and LDA are each relaxed again in that functional, on its own lattice, and HSE06's are single points on the r²SCAN+rVV10 structures. Energies, gaps and charges are taken on four k-points that include Γ, after a search for lower electronic states, which also tries spin in the main method, and in the others if the gap is narrow. A gap is between the last filled and the first empty level there, a defect's included. The smooth cutoff is centred at 570 eV, or 510 eV in HSE06. The film is a bulk cell with no surfaces, whose plane is held at this strain from the same composition's stress-free polar phase (positive is tensile). It can stretch and shear out of that plane. The polar phase's long axis is a, its polar and spacer layers alternate along b, and its polar axis is c. Space groups are those of the pure oxides. Each phase was tested for a plateau by relaxing its atoms further, towards 0.001 eV/Å, and then its cell if they moved, and any fall of over 0.5 meV per formula unit was kept. The cations are in one fixed quasi-random arrangement. VASP 6.6.1 repeated the r²SCAN+rVV10 points at (¼, ¼, ¼) and 600 eV. Coordinations are Hoppe's effective ones, with their weighted bond lengths. PET-MAD tried each compensating vacancy or guest anion on each site in turn, separately in each stress-free phase. With several such vacancies that reaches only a few of their arrangements, so a phase's lowest one may lie several to tens of meV per formula unit under the one that is given. The search for the tetragonal phase leans against forms in which Hf and Zr lose their eighth bond, and of two searches for a sevenfold phase, one that keeps it whole is preferred to one that half collapses. Each rival phase is clamped to the same plane, in the lowest of the orientations that fit it best. The polar phase has the film's named orientation, and is listed again in its own lowest one, which is the fair match for its rivals. Lattices are in the first one's axes. The orientations that are tried follow the pure phase's shape and symmetry, so with dopants or vacancies an untried one can lie lower. The other methods keep the main one's orientations, which needn't be their lowest, as the functionals differ in how far they favour a denser one. A phase that wasn't found may last in an orientation that fits less well. Two cells' levels are lined up by the mean electrostatic potential at their O atoms. There is no vibrational, surface or interface energy.", "known_errors": ["The checks against measurements give mean differences, for r²SCAN+rVV10 unless another method is named. Our marks were set beforehand. A value's is in brackets, and changes between compositions or stresses have to be within 50% of their size, with 80% going the right way.", "The polar phase's lattice constants, against measured ones of HfO2 with Ce, Y or Zr and of ZrO2: 0.6% off on 16 values (mark 1%). This met our marks.", "The HSE06 gap, against a film of Hf0.5Zr0.5O2: 6% too high on 1 value (mark 10%). This met our marks.", "The tetragonal phase's energy over the monoclinic's at 0 K, against the heats of that change in hot HfO2 and ZrO2: 28% too high on 2 values (mark 30%); the change is 98% off. This missed our marks.", "Whether the dopants with which one lab found a high remanent polarisation (Y, La, Sr, Ba, Nd, Sm and Er) favour polar over monoclinic HfO2, at 6.25%, more than those with a low one (Al, Ga, In, Mg, Co and Ni): 42 of 42 pairs go the right way. This met our marks. The order within either group wasn't tested.", "Which way HfO2's phases move with more Y, Sr, Ba, Mg or Ce, against experiment: 5 of 6 go the right way. This met our marks. The wrong one is Mg's.", "Other dopants weren't checked, nor the effects of vacancies or strain.", "VASP's r²SCAN+rVV10 differs by 6% on 23 energies (of 36 meV per formula unit on average).", "In undoped crystals, on 33 energies (of 47 meV per formula unit on average), the differences from the RPA are 6% for r²SCAN+rVV10, 33% for r²SCAN, 13% for PBEsol, 35% for LDA and 50% for HSE06.", "A doped cell's stress-free phases are searched twice, the second time harder. So a lower form may remain.", "Another quasi-random arrangement of the dopants changed 84 energies between phases by 24% on average, and 28 meV per formula unit at most."], "energy_over_the_antipolar_phase_meV_per_formula_unit": {"tetragonal (P4₂/nmc)": {"r²SCAN+rVV10": -30.5, "r²SCAN": -27.6, "PBEsol": -31.9, "LDA": -51.6, "HSE06": -30.3, "r²SCAN+rVV10 in VASP": -31.5, "methods_agree_on_the_sign": "yes"}}, "lowest_of_these": {"r²SCAN+rVV10": "tetragonal", "r²SCAN": "tetragonal", "PBEsol": "tetragonal", "LDA": "tetragonal", "HSE06": "tetragonal", "r²SCAN+rVV10 in VASP": "tetragonal"}, "phases": {"polar orthorhombic (Pca2₁)": {"search": "PET-MAD relaxed 17 starts, of which 14 kept this phase, and r²SCAN+rVV10 refined 2.", "not_found": "In r²SCAN+rVV10 it relaxed to a structure nearer to the tetragonal phase. It ended 0.18 Å rms from the pure tetragonal phase, with 0 atoms over 0.7 Å from its sites, and 12% of the way to the antipolar phase. That end lies at -23.4 meV per formula unit from the antipolar phase."}, "monoclinic (P2₁/c)": {"search": "PET-MAD relaxed 2 starts, of which 0 kept this phase, and r²SCAN+rVV10 refined 1.", "not_found": "In r²SCAN+rVV10 it relaxed to a structure nearer to the tetragonal phase. It ended 0.29 Å rms from the pure tetragonal phase, with 1 atom over 0.7 Å from its sites, and 18% of the way to the monoclinic phase. That end lies at -8.2 meV per formula unit from the antipolar phase."}, "antipolar orthorhombic (Pbca)": {"search": "PET-MAD relaxed 22 starts, of which 22 kept this phase, and r²SCAN+rVV10 refined 4.", "r²SCAN+rVV10": {"a_b_c_A": [5.196, 5.073, 4.998], "angles_deg": [88.8, 89.2, 88.0], "volume_per_cation_site_A3": 32.9, "by_element": {"Sc": {"coordination": 6.4, "bond_A": 2.127, "bader_charge_e": 2.12}, "Zr": {"coordination": 6.6, "bond_A": 2.128, "bader_charge_e": 2.68}, "O": {"coordination": 3.4, "bond_A": 2.129, "bader_charge_e": -1.35}}, "mean_stress_in_the_plane_GPa": -7.3}, "r²SCAN": {"a_b_c_A": [5.207, 5.086, 5.012], "angles_deg": [88.7, 89.3, 88.1]}, "PBEsol": {"a_b_c_A": [5.183, 5.062, 4.987], "angles_deg": [88.7, 89.2, 88.0]}, "LDA": {"a_b_c_A": [5.136, 5.023, 4.949], "angles_deg": [88.9, 89.0, 87.9]}, "gap_eV": {"r²SCAN+rVV10": 4.05, "r²SCAN": 4.11, "PBEsol": 3.61, "LDA": 3.58, "HSE06": 5.18}, "lowest_sites_found": [{"what": "anion vacancy", "bonded_sites": ["Sc", "Zr", "Zr"], "nearest_dopant_A": 2.1, "nearest_vacancy_A": 4.7}, {"what": "anion vacancy", "bonded_sites": ["Sc", "Zr", "Zr"], "nearest_dopant_A": 2.0, "nearest_vacancy_A": 4.7}]}, "tetragonal (P4₂/nmc)": {"search": "PET-MAD relaxed 19 starts, of which 19 kept this phase, and r²SCAN+rVV10 refined 3.", "r²SCAN+rVV10": {"a_b_c_A": [5.083, 5.068, 5.144], "angles_deg": [87.2, 88.9, 89.3], "volume_per_cation_site_A3": 33.08, "by_element": {"Sc": {"coordination": 6.0, "bond_A": 2.128, "bader_charge_e": 2.12}, "Zr": {"coordination": 6.8, "bond_A": 2.152, "bader_charge_e": 2.69}, "O": {"coordination": 3.5, "bond_A": 2.15, "bader_charge_e": -1.35}}, "mean_stress_in_the_plane_GPa": -2.4, "rms_shift_from_the_pure_phase_A": 0.18, "share_of_Hf_and_Zr_with_eight_bonds_of_those_that_vacancies_allow": 0.9}, "r²SCAN": {"a_b_c_A": [5.098, 5.086, 5.179], "angles_deg": [86.9, 88.7, 89.3]}, "PBEsol": {"a_b_c_A": [5.072, 5.059, 5.134], "angles_deg": [87.2, 88.8, 89.3]}, "LDA": {"a_b_c_A": [5.026, 5.01, 5.057], "angles_deg": [87.8, 89.0, 89.2]}, "gap_eV": {"r²SCAN+rVV10": 4.46, "r²SCAN": 4.51, "PBEsol": 3.92, "LDA": 3.84, "HSE06": 5.6}, "lowest_sites_found": [{"what": "anion vacancy", "bonded_sites": ["Sc", "Zr", "Zr", "Zr"], "nearest_dopant_A": 2.1, "nearest_vacancy_A": 5.8}, {"what": "anion vacancy", "bonded_sites": ["Sc", "Sc", "Zr", "Zr"], "nearest_dopant_A": 2.0, "nearest_vacancy_A": 5.8}]}, "best-oriented polar": {"search": "PET-MAD relaxed 22 starts, of which 12 kept this phase, and r²SCAN+rVV10 refined 2.", "not_found": "In r²SCAN+rVV10 it relaxed to a structure nearer to the tetragonal phase. It ended 0.18 Å rms from the pure tetragonal phase, with 0 atoms over 0.7 Å from its sites, and 12% of the way to the antipolar phase. That end lies at -23.4 meV per formula unit from the antipolar phase."}, "non-polar orthorhombic (Pbcn)": {"not_found": "It wasn't found without stress, so it wasn't tried as a film."}}, "r²SCAN+rVV10_structure_of_the_polar_start's_end": {"cell_A": [[10.309, 0.195, 0.134], [0.055, 10.12, 0.134], [0.055, 0.195, 10.134]], "fractional_positions": {"Sc": "0.9958 0.0016 0.0227; 0.2402 0.5119 0.2862; 0.5010 0.4982 0.5001; 0.5022 0.7240 0.7360", "Zr": "0.9989 0.0062 0.5112; 0.9956 0.2478 0.2598; 0.9958 0.2544 0.7628; 0.9996 0.4947 0.0222; 0.9910 0.4946 0.5093; 0.9994 0.7484 0.2635; 0.0095 0.7533 0.7698; 0.2538 0.0020 0.2672; 0.2428 0.0035 0.7502; 0.2373 0.2257 0.9977; 0.2504 0.2570 0.5097; 0.2522 0.5018 0.7671; 0.2386 0.7345 0.0261; 0.2537 0.7487 0.5186; 0.5121 0.0166 0.0341; 0.5047 0.9884 0.5208; 0.5063 0.2480 0.2775; 0.4981 0.2497 0.7564; 0.5103 0.5120 0.9947; 0.4899 0.7361 0.2540; 0.7539 0.9976 0.2732; 0.7535 0.0003 0.7728; 0.7459 0.2557 0.0123; 0.7453 0.2517 0.5202; 0.7478 0.5100 0.2686; 0.7613 0.5157 0.7695; 0.7535 0.7594 0.0168; 0.7582 0.7566 0.5270", "O": "0.1415 0.1084 0.1332; 0.1072 0.1253 0.3811; 0.1407 0.1343 0.6314; 0.1056 0.1186 0.8820; 0.1187 0.3602 0.1336; 0.1342 0.3770 0.3933; 0.0987 0.3876 0.6428; 0.1418 0.3665 0.8831; 0.1320 0.6143 0.1508; 0.1032 0.6306 0.4042; 0.1525 0.6396 0.6567; 0.1103 0.6179 0.9020; 0.1051 0.8614 0.1325; 0.1531 0.8766 0.3860; 0.1067 0.8851 0.6371; 0.1736 0.8587 0.8769; 0.3886 0.1564 0.1387; 0.3551 0.1242 0.3912; 0.3950 0.1185 0.6424; 0.3571 0.0824 0.8970; 0.3860 0.3789 0.3744; 0.3436 0.3617 0.6501; 0.3898 0.3668 0.9097; 0.3843 0.6030 0.1365; 0.3506 0.6364 0.3829; 0.3939 0.6088 0.6287; 0.3651 0.6375 0.8820; 0.3600 0.8769 0.1159; 0.4058 0.8784 0.3829; 0.3612 0.8663 0.6480; 0.6433 0.1250 0.1484; 0.6062 0.1247 0.4019; 0.6443 0.1209 0.6503; 0.6005 0.1467 0.9035; 0.5793 0.3721 0.1290; 0.6453 0.3699 0.3776; 0.5933 0.3622 0.6238; 0.6457 0.3886 0.8798; 0.6388 0.6247 0.1261; 0.6021 0.6232 0.3749; 0.6495 0.6153 0.6274; 0.6191 0.6395 0.8785; 0.6067 0.8780 0.1594; 0.6553 0.8807 0.4066; 0.6127 0.8691 0.6511; 0.6372 0.8963 0.9099; 0.8917 0.1314 0.1385; 0.8545 0.1259 0.3904; 0.8950 0.1296 0.6379; 0.8493 0.1329 0.8869; 0.8481 0.3804 0.1382; 0.8907 0.3753 0.3869; 0.8471 0.3787 0.6393; 0.8957 0.3795 0.8917; 0.8906 0.6271 0.1436; 0.8502 0.6254 0.3933; 0.9045 0.6299 0.6450; 0.8631 0.6309 0.8950; 0.8545 0.8763 0.1459; 0.9034 0.8752 0.3948; 0.8598 0.8789 0.6466; 0.9006 0.8781 0.8945"}}, "run_times": ["one phase's search with PET-MAD, and its r²SCAN+rVV10 relaxations in our DFT code, 4 runs (94 atoms): 1,058 to 1,535 s each on 4 vCPUs (AMD EPYC).", "one phase's search with PET-MAD, and its r²SCAN+rVV10 relaxations in our DFT code, 6 runs (94 atoms): 1,064 to 2,998 s each on 8 vCPUs (AMD EPYC).", "tighter r²SCAN+rVV10 relaxations of the phases in our DFT code, 3 runs (94 atoms): 45 to 320 s each on 8 vCPUs (AMD EPYC 9755, Intel Xeon).", "one phase's r²SCAN+rVV10 relaxations in our DFT code as a clamped film, with starts and steps from PET-MAD, 5 runs (94 atoms): 245 to 556 s each on 8 vCPUs (AMD EPYC, AMD EPYC 9755, Intel Xeon).", "r²SCAN+rVV10 single points in our DFT code, with a search for lower electronic states and Bader charges (94 atoms): 783 s on 8 vCPUs (AMD EPYC 9755).", "the phases, bands and saddle relaxed again in r²SCAN, in our DFT code, with steps from PET-MAD (94 atoms): 205 s on 8 vCPUs (AMD EPYC 9755).", "tighter r²SCAN relaxations of the phases in our DFT code (94 atoms): 157 s on 8 vCPUs (AMD EPYC 9755).", "r²SCAN single points in our DFT code, with a search for lower electronic states (94 atoms): 151 s on 8 vCPUs (AMD EPYC 9755).", "the phases, bands and saddle relaxed again in PBEsol, in our DFT code, with steps from PET-MAD (94 atoms): 137 s on 8 vCPUs (AMD EPYC 9755).", "tighter PBEsol relaxations of the phases in our DFT code (94 atoms): 102 s on 8 vCPUs (AMD EPYC 9755).", "PBEsol single points in our DFT code, with a search for lower electronic states (94 atoms): 30 s on 8 vCPUs (AMD EPYC 9755).", "the phases, bands and saddle relaxed again in LDA, in our DFT code, with steps from PET-MAD (94 atoms): 187 s on 8 vCPUs (AMD EPYC 9755).", "tighter LDA relaxations of the phases in our DFT code (94 atoms): 71 s on 8 vCPUs (AMD EPYC 9755).", "LDA single points in our DFT code, with a search for lower electronic states (94 atoms): 37 s on 8 vCPUs (AMD EPYC 9755).", "HSE06 single points in our DFT code, with a search for lower electronic states (94 atoms): 18 s on one H100."]}